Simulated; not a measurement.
{"formula": "TlCuOsO5", "space_group": "C2/c", "property": "plasma frequency and Fermi velocity", "method": {"name": "r²SCAN+U (U = 3 eV on Cu)", "program": "The DFT code and BoltzTraP2 26.3.1", "known_error": "In our tests on 28 metals, its plasma frequencies missed the measured ones by 13% in the median and were mostly too high, most of all in the magnets Fe and FeSn, at 1.7 and 2.6 times the measured."}, "notes": ["BoltzTraP2 interpolated the bands from 746 irreducible k-points. The sums over the Fermi surface are at 300 K, without spin–orbit coupling. The plasma frequency is Drude's, unscreened. All electrons are taken to have one mean free path λ, which isn't calculated. Correlations that make electrons heavier are left out.", "These figures depend on the U, and this method can leave a real Mott insulator metallic.", "These are the figures of the magnetic order that is given, and can change much with that order.", "The remaining notes are on the crystal's structure and ground state.", "r²SCAN+U can choose the wrong magnetic order, or give one to a crystal that really has none."], "caution": "Some of these results are doubtful; see the notes after them.", "values": {"plasma_frequency_eV": 1.23, "rms_fermi_velocity_1e5_m_per_s": 2.69, "resistivity_times_mean_free_path_1e-16_ohm_m2": 99.1, "lowest_plasma_frequency_eV": 0.75, "highest_plasma_frequency_eV": 1.44, "resistivity_times_mean_free_path_along_best_axis_1e-16_ohm_m2": 74.9, "resistivity_times_mean_free_path_along_worst_axis_1e-16_ohm_m2": 182}, "structure": {"cell": {"a": 7.293, "b": 9.449, "c": 7.353, "beta": 120.21}, "sites": [["Tl", "4e", 0, 0.3221, 0.25], ["Cu", "4e", 0, 0.6937, 0.25], ["Os", "4a", 0, 0, 0], ["O", "4e", 0, 0.0549, 0.25], ["O", "8f", 0.0813, 0.1895, 0.5924], ["O", "8f", 0.2191, 0.4544, 0.878]], "relaxed_in": "r²SCAN+U (U = 3 eV on Cu)", "starting_structure": "a calculated one from the Alexandria database"}, "ground_state": {"method": "r²SCAN+U", "program": "dft", "energy_above_hull_meV_per_atom": 73, "magnetic_order": "antiferromagnetic"}, "notes_on_the_results": {"notes": ["The plasma frequency is 1.44 eV at 4° from the normal to the bc plane, 1.39 along b and 0.75 at 4° from c, with a root mean square of 1.23. On their own k-mesh, these sums have 0.11 states per eV and atom at the Fermi level.", "The resistivity times λ is 74.9 × 10⁻¹⁶ Ω m² at 9° from the normal to the bc plane, 87.5 along b and 182 at 9° from c, with a harmonic mean of 99.1.", "In this method it has few carriers, whose number rests on a slight overlap of the bands, so these figures are only rough.", "The remaining notes are on the crystal's structure and ground state.", "The crystal comes out as a metal with its U, which suits insulators: a U favours moments, and an order of charges or orbitals that would open a gap can be missed."]}, "run_times": {"this_property": ["r²SCAN+U single point with band energies, 6 runs (16 atoms, 504 k-points, spin-polarised): from 97 s (bands at 109 k-points) to 3.5 min (bands at 320 k-points) on 16 vCPUs, summing to 14 min.", "BoltzTraP2, band interpolation and Boltzmann transport, 3 runs (16 atoms, 10 bands): from 3 s (109 irreducible k-points) to 6 s (746 irreducible k-points) on 4 vCPUs (AMD EPYC), summing to 13 s.", "Together these used 3.6 vCPU-hours."]}}